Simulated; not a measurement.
{"formula": "HfNb2Pd5Pt4", "space_group": "I4/mmm", "property": "optical response and colour of a metal", "method": {"name": "r²SCAN", "program": "dft", "known_error": "In our tests on 21 metals, its reflectance near 633 nm missed the measured one by 4 percentage points in the median, but by 19 to 28 in copper, TiN and AuAl₂, and in an earlier test by 38 in VN."}, "notes": ["The spectrum is that of independent particles, without local fields or spin–orbit coupling. The free electrons' damping isn't calculated, but taken as 0.1 eV. The transitions between bands are smeared by 0.1 eV, and their lifetimes, which would smooth peaks and dips, are left out.", "A reflectance is a flat surface's at normal incidence, and the colour is that of its mirror reflection in daylight. They and ε are means over polarisations. The film is free-standing and has that mean ε, and the sunlight is AM1.5G. The sphere is far smaller than the wavelength, and a value for a range is a mean over photon energy. The dip is the lowest clear local minimum from 390 to 750 nm, and its place is only rough.", "The lowest plasmon is taken as the first energy at which ε₁ rises through zero with an ε₂ under 2, or under 5 if that zero is sharp. The strongest peak of energy loss can lie far higher. Over 8 eV ε₁ often grazes zero, so the plasmon can be many eV wide, and another zero could have counted. Its energy hasn't been tested against measurement."], "structure": {"cell": {"a": 3.947, "c": 24.061}, "sites": [["Hf", "2a", 0, 0, 0], ["Nb", "4e", 0, 0, 0.3336], ["Pd", "2b", 0, 0, 0.5], ["Pd", "4d", 0, 0.5, 0.25], ["Pd", "4e", 0, 0, 0.1685], ["Pt", "8g", 0, 0.5, 0.0861]], "relaxed_in": "r²SCAN", "starting_structure": "a calculated one, made by putting other elements into a structure from the Materials Project or the Crystallography Open Database and relaxing it with the learned potential PET-OMat"}, "values": {"unscreened_plasma_energy_of_free_electrons_eV": 4.11, "least_unscreened_plasma_energy_over_polarisations_eV": 3.28, "polarisation_of_plasmon_and_onset": "across c", "lowest_plasmon_eV": 21.94, "interband_onset_eV": null, "reflectance_percent": {"450 nm": 59, "550 nm": 52, "633 nm": 51, "650 nm": 51}, "permittivity_at_633_nm": {"ε1": 14, "ε2": 23}, "dip_in_reflectance": {"wavelength_nm": 630, "reflectance_percent": 51}, "interband_ε2": {"0.5 eV": 15, "0.75 eV": 14, "1 eV": 22, "1.25 eV": 31, "1.5 eV": 27, "2 eV": 23, "3 eV": 27, "5 eV": 9.0}, "colour_CIELAB": {"L*": 78, "a*": 1, "b*": -6, "C*": 6}, "sunlight_absorbed_by_an_opaque_piece_percent": 45, "daylight_through_a_10_nm_film_percent": 16, "width_of_hyperbolic_range_eV": 0.0, "absorption_of_a_small_sphere_in_water_um2_per_um3": {"400 to 700 nm": 7.4, "700 to 1350 nm": 3.6}, "mean_interband_ε2_from_800_to_2500_nm": 22}, "ground_state": {"method": "r²SCAN", "program": "dft", "energy_above_hull_meV_per_atom": 27, "magnetic_order": "none"}, "notes_on_the_results": {"notes": ["The free electrons' plasma energy is 4.11 eV (4.5 across c and 3.3 along c). The plasmon is given for light polarised across c, where the crystal conducts best. That polarisation's ε₁ first rises through zero at 0.72 eV, but with an ε₂ of 17 that is too damped to count as a plasmon. The lowest zero that is sharp, or has little loss, is the plasmon at 21.94 eV.", "Up to 8 eV, the mean ε₂ of the transitions between bands has local peaks of 31 at 1.3 eV and 34 at 2.7 eV. For light polarised across c, the ε₂ of the transitions between bands is already over 1 at 0.3 eV, the lowest energy that is looked at, so no onset is given. A clear window, in which it stays under 1 just above the plasmon, is looked for only where the plasmon lies under 5 eV.", "At 633 nm, depending on the polarisation, it reflects 53% across c and 46% along c, a contrast of 6 points by the unrounded values.", "Between 0.5 and 5 eV, a small sphere of it in water absorbs with its most prominent peak at 0.70 eV, where its cross-section for each volume is 4.1 μm² per μm³ and ε is −2.4 + 17i for the polarisation that absorbs most. By 5 eV that cross-section has risen further, to 54. The sphere's plasmon needs ε₁ near −3.5 and a small ε₂.", "From 2.87 eV to 3.01 eV, ε₁ is negative for one polarisation and positive for another, and that is the widest of several such stretches. But to count as hyperbolic it has to be larger in size than ε₂ in both, and no such range is 0.05 eV wide. Within that stretch it comes nearest at 2.96 eV, where ε is −1.3 + 28i across c and 7.2 + 28i along c."]}, "run_times": {"this_property": ["r²SCAN single point with independent-particle optics (12 atoms, 324 k-points, 162-point k-mesh for the optics, 226 bands, k·p interpolation between the k-points): 3.4 min on 4 vCPUs (AMD EPYC)."]}}